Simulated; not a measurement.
{"title": "Surface group's replacement, on hydroxylated anatase TiO₂(001), with 4.7 terminal OH per nm²: NH₃ replaces a surface OH with NH₂, releasing H₂O", "sort": "surface group's replacement", "process": "Steps of this sort occur in a surface's treatment before or during atomic layer deposition. These molecules and this surface are one of many combinations that were calculated for comparison, and need not be a working process.", "equation": "OH* + NH₃ → NH₂* + H₂O", "notation": "A star marks what is bound to the surface.", "surface": "hydroxylated anatase TiO₂(001), with 4.7 terminal OH per nm²", "molecules": ["NH₃, ammonia", "H₂O, water"], "series": [{"series": "on several surfaces: NH₃ replaces a surface OH with NH₂, releasing H₂O", "what_changes": "the surface", "here": "hydroxylated anatase TiO₂(001), with 4.7 terminal OH per nm²"}, {"series": "on hydroxylated anatase TiO₂(001), with 4.7 terminal OH per nm²: HY replaces a surface OH with Y, releasing H₂O", "what_changes": "the molecule HY", "here": "NH₃"}], "method": {"slab": "The slab was cut from the bulk crystal, with 4 trilayers, of which the lowest 2 are held. Split water has opened every third row of its Ti–O–Ti bridges, at places that were sought with the learned potential PET-MAD and ranked in r²SCAN+rVV10. Its back has the same ending, which is held too. The cell has r²SCAN+rVV10's own lattice constants. The spacing of the opened rows is this cell's, and the slab leaves out the real clean face's reconstruction. One OH in six gives no hydrogen bond. For this record DFT relaxed all but the 63 held atoms of the slab's 126 (Ti₃₆H₁₂O₇₈), in a periodic cell of 11.33 by 11.33 Å at 90° (1.28 nm²) that is 27.5 Å high.", "dft": "Plane-wave PAW DFT in our DFT code, with a cutoff of 540 eV (around which the plane waves fade out), a 2×2 mesh of k-points shifted from Γ by 0.5 and 0.5 of a step, Gaussian smearing of 0.01 eV and a dipole correction. Each gas is one molecule in a box, at the same cutoff. Structures were converged on r²SCAN+rVV10's own forces, to 0.03 eV/Å unless a doubt says otherwise, by our optimiser, in which a learned potential only chooses the next point. Each energy is then a single point with a search for lower electronic states, magnetic ones included. The values in HSE06-D3(BJ), rev-vdW-DF2, RPBE and ωB97M-V are such single points on r²SCAN+rVV10's structures, and not those methods' own minima or saddles. RPBE has no dispersion term, so can put a state that dispersion binds, as it does a large adsorbed molecule, far too high.", "search": "Paths were searched with the potential PET-MAD (PET-MAD-S 1.6, learned from r²SCAN without spin), with D3(BJ) added. From 4 choices of reacting atoms it relaxed 206 poses with the bonds half made, tried to climb from 29 of them to saddles, and drove the bonds from 20 other starts, and found 23 paths, repeats included. The choices were of these sorts: in place of an OH bonded to one Ti, with the molecule's hydrogen going straight to the OH; in place of an OH bonded to one Ti, with the molecule's proton passed on by an OH bonded to one Ti. A second learned potential made 144 further searches for saddles and relaxed 200 poses of the adsorbed gas. 5 of the lowest paths were then tried in DFT. The record gives one that runs downhill from the gas if there is one, and otherwise the lowest, preferring those without side reactions. Each saddle has a negative curvature in DFT, and was followed down on both sides. A lower path, or another reaction altogether, may exist. Any barrier between the gas and the path's start wasn't searched for in DFT.", "zero_point_terms": "They are harmonic, from the vibrations of 11 atoms at and around the reacting bonds, with all the others held. Each is for r²SCAN+rVV10's own states, and needn't suit a method whose value is between others.", "warnings": "The optimiser's points go through the program's interface for dynamics, which can warn of a trajectory's energy whenever the search jumps to an unrelated structure. A real change of electronic state at a given structure shows against its single point, and is then listed as a doubt."}, "known_errors": ["This sort of step hasn't been checked against measurements. Where 17 of our saddles' energies from the gas were set against experiments, mostly for small molecules on silicon and metals, r²SCAN+rVV10 was off by 0.38 eV on average (70% of their mean size), and too low in 16. On the same structures the error was 0.30 eV (55%) in rev-vdW-DF2, 0.28 eV (51%) in RPBE.", "In 97 random steps of this kind, searched with one potential, a second search with twice the tries found a path more than 0.1 eV lower, or one with no barrier, in 16, where barriers averaged 0.9 eV. Three slower ones hadn't ended, and neither search can find a mechanism that wasn't among its routes.", "On our structures, mostly of non-metals, VASP's single points repeated 133 of r²SCAN+rVV10's barriers to 0.008 eV on average (1% of their mean size), and 159 reaction energies to 0.012 eV (1%). A finer k-mesh moved such values by under 0.01 eV on average (under 1%), and by 0.17 eV at most.", "Energies are electronic ones, extrapolated to no smearing, with no zero-point, thermal or entropy terms and no spin–orbit coupling. They hold for this slab and coverage, and the slab's size wasn't varied for this case."], "doubts": ["Some of these results are doubtful; see the notes after them."], "reacting_bonds": {"site_and_mechanism": "in place of an OH bonded to one Ti, with the molecule's hydrogen going straight to the OH", "bonds_to_form": ["H128–O119", "Ti108–N127"], "bonds_to_break": ["N127–H128"], "bonds_free_to_break_or_stay": ["Ti108–O119"]}, "outcome": "One saddle was found on the path. The path's largest rise is from the adsorbed complex to the products apart.", "values": [{"quantity": "barrier", "definition": "The energy of the saddle less that of the adsorbed complex. The path itself starts 0.20 eV above the latter, and no barrier between those two was calculated.", "eV": {"r²SCAN+rVV10": 1.16, "HSE06-D3(BJ)": 1.28, "rev-vdW-DF2": 1.2, "RPBE": 1.43, "ωB97M-V": 1.18}, "agreement": "The slab's 4 methods with dispersion span 0.12 eV, or 10% of r²SCAN+rVV10's value.", "zero_point_term_to_add_eV": {"r²SCAN+rVV10": -0.08}}, {"quantity": "saddle's energy from the gas", "definition": "The energy of the saddle less that of the reactants apart. It's negative where the saddle lies below the gas's level.", "eV": {"r²SCAN+rVV10": 0.3, "HSE06-D3(BJ)": 0.45, "rev-vdW-DF2": 0.47, "RPBE": 1.24, "ωB97M-V": 0.34}, "agreement": "The slab's 4 methods with dispersion agree on the sign, and span 0.17 eV, or 57% of r²SCAN+rVV10's value. RPBE, without dispersion, has the same sign as r²SCAN+rVV10.", "zero_point_term_to_add_eV": {"r²SCAN+rVV10": 0.06}}, {"quantity": "reverse barrier", "definition": "The energy of the saddle less that of the path's end.", "eV": {"r²SCAN+rVV10": 0.15, "HSE06-D3(BJ)": 0.12, "rev-vdW-DF2": 0.13, "RPBE": 0.06, "ωB97M-V": 0.21}, "agreement": "The slab's 4 methods with dispersion span 0.09 eV, or 60% of r²SCAN+rVV10's value.", "zero_point_term_to_add_eV": {"r²SCAN+rVV10": -0.05}}, {"quantity": "largest rise", "definition": "Each method's own largest rise from one state to a later one, between the reactants and the products, among the states that it calculated. In r²SCAN+rVV10 it's from the adsorbed complex to the products apart.", "eV": {"r²SCAN+rVV10": 1.66, "HSE06-D3(BJ)": 1.57, "rev-vdW-DF2": 1.5, "RPBE": 1.43, "ωB97M-V": 1.57}, "agreement": "The slab's 4 methods with dispersion span 0.16 eV, or 10% of r²SCAN+rVV10's value.", "zero_point_term_to_add_eV": {"r²SCAN+rVV10": -0.17}}, {"quantity": "adsorption energy", "definition": "The energy of the adsorbed complex less that of the reactants apart. It's negative where the gas binds, before it reacts. Only places near the reacting sites were searched.", "eV": {"r²SCAN+rVV10": -0.86, "HSE06-D3(BJ)": -0.83, "rev-vdW-DF2": -0.74, "RPBE": -0.2, "ωB97M-V": -0.84}, "agreement": "The slab's 4 methods with dispersion agree on the sign, and span 0.12 eV, or 14% of r²SCAN+rVV10's value. RPBE, without dispersion, has the same sign as r²SCAN+rVV10.", "zero_point_term_to_add_eV": {"r²SCAN+rVV10": 0.13}}, {"quantity": "reaction energy", "definition": "The energy of the products apart less that of the reactants apart. It's negative where the step releases energy. The surface after was relaxed from this path's end, and may not be in its lowest form.", "eV": {"r²SCAN+rVV10": 0.8, "HSE06-D3(BJ)": 0.74, "rev-vdW-DF2": 0.77, "RPBE": 0.79, "ωB97M-V": 0.74}, "agreement": "The slab's 4 methods with dispersion agree on the sign, and span 0.06 eV, or 8% of r²SCAN+rVV10's value. RPBE, without dispersion, has the same sign as r²SCAN+rVV10.", "zero_point_term_to_add_eV": {"r²SCAN+rVV10": -0.04}}, {"quantity": "reaction energy before anything leaves", "definition": "The energy of the path's end less that of the reactants apart.", "eV": {"r²SCAN+rVV10": 0.15, "HSE06-D3(BJ)": 0.32, "rev-vdW-DF2": 0.34, "RPBE": 1.17, "ωB97M-V": 0.13}, "agreement": "The slab's 4 methods with dispersion agree on the sign, and span 0.21 eV, or 140% of r²SCAN+rVV10's value. RPBE, without dispersion, has the same sign as r²SCAN+rVV10.", "zero_point_term_to_add_eV": {"r²SCAN+rVV10": 0.11}}, {"quantity": "desorption energy of what leaves", "definition": "The energy of the products apart less that of the path's end. It includes the surface's relaxation afterwards, and no barrier to it was searched for.", "eV": {"r²SCAN+rVV10": 0.64, "HSE06-D3(BJ)": 0.41, "rev-vdW-DF2": 0.43, "RPBE": -0.38, "ωB97M-V": 0.61}, "agreement": "The slab's 4 methods with dispersion agree on the sign, and span 0.23 eV, or 36% of r²SCAN+rVV10's value. RPBE, without dispersion, has the opposite sign to r²SCAN+rVV10.", "zero_point_term_to_add_eV": {"r²SCAN+rVV10": -0.15}}], "rate_constants": {"about": "log₁₀ of rates in s⁻¹ over one saddle at one site, by harmonic transition-state theory. Each takes its method's energies, and r²SCAN+rVV10's quantum vibrations of the atoms that the zero-point terms cover, with those under 50 cm⁻¹ raised to that. The spread is that of the methods with dispersion. It isn't the whole error, since tunnelling, other paths, anharmonic motion and the other atoms' entropy are left out. None is given where a barrier is too low for the theory, or from a molecule that the method binds by under 3kT. They haven't been checked against measurements, and aren't rates of growth or etching.", "tables": [{"of": "From the gas over the saddle. It's for a free site and an ideal gas at 1 Torr, and holds while adsorbed molecules mostly desorb again. None is given where they would mostly fill the site. The products lie above this saddle, so the whole step can be far slower.", "rates": [{"celsius": 100, "log10_per_second": {"r²SCAN+rVV10": -2.6, "HSE06-D3(BJ)": -4.6, "rev-vdW-DF2": -4.9, "RPBE": -15.2, "ωB97M-V": -3.2}, "spread_in_decades": 2.3}, {"celsius": 200, "log10_per_second": {"r²SCAN+rVV10": -1.6, "HSE06-D3(BJ)": -3.1, "rev-vdW-DF2": -3.4, "RPBE": -11.6, "ωB97M-V": -2.0}, "spread_in_decades": 1.8}, {"celsius": 300, "log10_per_second": {"r²SCAN+rVV10": -0.9, "HSE06-D3(BJ)": -2.2, "rev-vdW-DF2": -2.4, "RPBE": -9.1, "ωB97M-V": -1.3}, "spread_in_decades": 1.5}, {"celsius": 400, "log10_per_second": {"r²SCAN+rVV10": -0.4, "HSE06-D3(BJ)": -1.5, "rev-vdW-DF2": -1.6, "RPBE": -7.4, "ωB97M-V": -0.7}, "spread_in_decades": 1.2}]}, {"of": "From the adsorbed complex over the saddle. The molecule can desorb instead, so this doesn't rank gases by how readily they react. The products lie above this saddle, so the whole step can be far slower.", "rates": [{"celsius": 100, "log10_per_second": {"r²SCAN+rVV10": -2.1, "HSE06-D3(BJ)": -3.6, "rev-vdW-DF2": -2.6, "RPBE": null, "ωB97M-V": -2.3}, "spread_in_decades": 1.5}, {"celsius": 200, "log10_per_second": {"r²SCAN+rVV10": 1.1, "HSE06-D3(BJ)": -0.1, "rev-vdW-DF2": 0.6, "RPBE": null, "ωB97M-V": 0.9}, "spread_in_decades": 1.2}, {"celsius": 300, "log10_per_second": {"r²SCAN+rVV10": 3.2, "HSE06-D3(BJ)": 2.1, "rev-vdW-DF2": 2.8, "RPBE": null, "ωB97M-V": 3.0}, "spread_in_decades": 1.1}, {"celsius": 400, "log10_per_second": {"r²SCAN+rVV10": 4.6, "HSE06-D3(BJ)": 3.8, "rev-vdW-DF2": 4.3, "RPBE": null, "ωB97M-V": 4.5}, "spread_in_decades": 0.8}]}, {"of": "Backwards from the path's end over the saddle. The molecule can desorb instead, so this doesn't rank gases by how readily they react.", "rates": [{"celsius": 100, "log10_per_second": {"r²SCAN+rVV10": 11.6, "HSE06-D3(BJ)": 11.9, "rev-vdW-DF2": 11.8, "RPBE": null, "ωB97M-V": 10.7}, "spread_in_decades": 1.2}, {"celsius": 200, "log10_per_second": {"r²SCAN+rVV10": 11.9, "HSE06-D3(BJ)": null, "rev-vdW-DF2": 12.1, "RPBE": null, "ωB97M-V": 11.2}}, {"celsius": 300, "log10_per_second": {"r²SCAN+rVV10": 12.1, "HSE06-D3(BJ)": null, "rev-vdW-DF2": null, "RPBE": null, "ωB97M-V": 11.5}}, {"celsius": 400, "log10_per_second": {"r²SCAN+rVV10": null, "HSE06-D3(BJ)": null, "rev-vdW-DF2": null, "RPBE": null, "ωB97M-V": 11.7}}]}]}, "notes": ["A separate search over sites and conformers found no product of this equation alone that lies more than 0.05 eV below this path's."], "states": {"about": "All of these are r²SCAN+rVV10's, unless a key names another method. An atom's number is its place in the cell, and a bonded neighbour is any atom within about 1.3 times the sum of the covalent radii, which at a saddle can be a mere contact. Energies count from the surface before the step, with any arriving gas far away. An imaginary wavenumber is from DFT's curvature along a direction that the optimiser's model gave, so its size is a lower limit. Stiff vibrations are the harmonic ones above 1300 cm⁻¹, of the atoms around the reacting bonds alone. A slab's gap and edges are those of the whole thin slab at its k-points, surface states and underside included, so they aren't the material's own. Those points omit Γ, so they can overstate even the slab's gap, and serve only to compare states. Where a molecule has no bound empty level, its LUMO is a state of its box. The dipole is the whole cell's, and is positive where its positive end is on top.", "in_order": [{"state": "the surface before the step", "is": "a minimum", "lengths_Å": {"Ti108–O119": 1.75}, "stiff_vibrations_per_cm": [3099], "bonded_neighbours_Å": {"Ti108": "O119 1.75, O112 1.81, O96 1.97, O97 1.99, O90 2.03", "O119": "H122 0.99, Ti108 1.75"}, "bader_charges_e": {"Ti108": 2.31, "O119": -1.13}, "gap_eV": {"r²SCAN+rVV10": 3.1, "HSE06-D3(BJ)": 4.25}, "band_edges_from_the_vacuum_eV": {"r²SCAN+rVV10": {"highest_filled": -8.0, "lowest_empty": -4.9}, "HSE06-D3(BJ)": {"highest_filled": -8.79, "lowest_empty": -4.54}}, "dipole_e_Å": 0.01}, {"state": "the arriving gas", "is": "a molecule of NH₃", "lengths_Å": {"N127–H128": 1.01}, "stiff_vibrations_per_cm": [1670, 1671, 3475, 3592, 3594], "bonded_neighbours_Å": {"N127": "H130 1.01, H128 1.01, H129 1.01", "H128": "N127 1.01"}, "bader_charges_e": {"N127": -1.05, "H128": 0.35}, "homo_lumo_gap_eV": {"r²SCAN+rVV10": 6.23, "HSE06-D3(BJ)": 6.76}}, {"state": "the adsorbed complex", "is": "a minimum off the path, the lowest that was found with the gas whole, which may lie at another site", "energy_eV": -0.86, "lengths_Å": {"N127–H128": 1.02, "N127–Ti100": 2.27, "H130–Ti100": 2.77}, "stiff_vibrations_per_cm": [1647, 1651, 3126, 3441, 3563, 3573], "bonded_neighbours_Å": {"Ti100": "O113 1.82, O109 1.88, O94 1.90, O91 1.98, O83 2.01, N127 2.27", "N127": "H129 1.01, H130 1.02, H128 1.02, Ti100 2.27", "H128": "N127 1.02", "H130": "N127 1.02"}, "bader_charges_e": {"Ti100": 2.35, "N127": -1.09, "H128": 0.41, "H130": 0.41, "sum over the atoms from the gas": 0.13}, "gap_eV": {"r²SCAN+rVV10": 3.08, "HSE06-D3(BJ)": 4.23}, "dipole_e_Å": 0.39, "other_bonds_since_the_reactants": "Ti100–N127 formed"}, {"state": "the path's start", "is": "a minimum", "energy_eV": -0.66, "lengths_Å": {"H128–O119": 2.33, "Ti108–N127": 2.22, "N127–H128": 1.02, "Ti108–O119": 2.11}, "other_bonds_since_the_reactants": "Ti104–O119 formed"}, {"state": "the saddle", "is": "a saddle", "energy_eV": 0.3, "lengths_Å": {"H128–O119": 1.01, "Ti108–N127": 1.94, "N127–H128": 1.72, "Ti108–O119": 2.47}, "angles_deg": {"N127–H128–O119": 135, "Ti108–O119–H128": 72, "H128–N127–Ti108": 80, "O119–Ti108–N127": 69}, "imaginary_wavenumber_per_cm": 129, "stiff_vibrations_per_cm": [1528, 1650, 2916, 3500, 3597, 3696], "bonded_neighbours_Å": {"Ti108": "O112 1.77, O96 1.93, O97 2.01, O90 2.08, O119 2.47, N127 1.94", "O119": "H122 0.97, H128 1.01, Ti104 2.18, Ti108 2.47", "N127": "H130 1.01, H129 1.01, Ti108 1.94", "H128": "O119 1.01"}, "bader_charges_e": {"Ti108": 2.29, "O119": -1.24, "N127": -1.25, "H128": 0.64}, "gap_eV": {"r²SCAN+rVV10": 2.33, "HSE06-D3(BJ)": 3.39}, "dipole_e_Å": 0.22, "other_bonds_since_the_reactants": "Ti104–O119 formed"}, {"state": "the path's end", "is": "a minimum", "energy_eV": 0.15, "lengths_Å": {"H128–O119": 0.97, "Ti108–N127": 1.87, "N127–H128": 2.66, "Ti108–O119": 2.33}, "stiff_vibrations_per_cm": [1521, 1614, 3466, 3554, 3603, 3660], "bonded_neighbours_Å": {"Ti108": "O112 1.80, O96 1.96, O97 2.04, O90 2.13, O119 2.33, N127 1.87", "O119": "H128 0.97, H122 0.98, Ti104 2.32, Ti108 2.33", "N127": "H130 1.01, H129 1.02, Ti108 1.87", "H128": "O119 0.97"}, "bader_charges_e": {"Ti108": 2.28, "O119": -1.22, "N127": -1.22, "H128": 0.62}, "gap_eV": {"r²SCAN+rVV10": 2.18, "HSE06-D3(BJ)": 3.2}, "dipole_e_Å": 0.19, "other_bonds_since_the_reactants": "Ti104–O119 formed"}, {"state": "the surface after the step", "is": "a minimum", "lengths_Å": {"Ti108–N127": 1.86}, "stiff_vibrations_per_cm": [1477, 3427, 3602], "bonded_neighbours_Å": {"Ti108": "O112 1.78, O96 1.98, O97 2.00, O90 2.08, N127 1.86", "N127": "H130 1.01, H129 1.02, Ti108 1.86"}, "bader_charges_e": {"Ti108": 2.26, "N127": -1.24}, "gap_eV": {"r²SCAN+rVV10": 2.14, "HSE06-D3(BJ)": 3.17}, "band_edges_from_the_vacuum_eV": {"r²SCAN+rVV10": {"highest_filled": -6.73, "lowest_empty": -4.58}, "HSE06-D3(BJ)": {"highest_filled": -7.39, "lowest_empty": -4.22}}, "dipole_e_Å": 0.23}, {"state": "the leaving gas", "is": "a molecule of H₂O", "lengths_Å": {"H128–O119": 0.96}, "stiff_vibrations_per_cm": [1641, 3810, 3914], "bonded_neighbours_Å": {"O119": "H128 0.96, H122 0.96", "H128": "O119 0.96"}, "bader_charges_e": {"O119": -1.14, "H128": 0.57}, "homo_lumo_gap_eV": {"r²SCAN+rVV10": 7.22, "HSE06-D3(BJ)": 7.97}}]}, "structures": {"about": "Positions in Å of the reacting groups and the atoms that hold them, with the vacuum along +z. The slab is periodic in its plane, so two bonded atoms may be printed a cell apart. The minima and saddles are r²SCAN+rVV10's.", "the path's start": "O90 7.54 5.72 13.52; O96 9.44 5.68 15.08; O97 5.62 5.70 15.15; Ti104 7.61 1.59 15.61; Ti108 7.58 5.82 15.49; O112 7.52 7.60 15.94; O119 7.32 3.73 15.56; H122 6.36 3.70 15.44; N127 8.14 5.33 17.57; H128 7.97 4.33 17.71; H129 9.14 5.48 17.68; H130 7.67 5.86 18.30", "the saddle": "O90 7.54 5.69 13.54; O96 9.43 5.78 15.11; O97 5.64 5.73 15.16; Ti104 7.61 1.46 15.58; Ti108 7.58 6.05 15.59; O112 7.48 7.76 16.04; O119 7.22 3.60 15.59; H122 6.31 3.73 15.26; N127 7.75 5.33 17.39; H128 7.18 3.93 16.55; H129 8.53 4.77 17.72; H130 7.40 5.90 18.15", "the path's end": "O90 7.54 5.69 13.53; O96 9.45 5.80 15.09; O97 5.62 5.76 15.13; Ti104 7.59 1.42 15.57; Ti108 7.58 6.00 15.64; O112 7.53 7.74 16.09; O119 7.37 3.71 15.27; H122 7.32 3.75 14.30; N127 7.60 5.29 17.37; H128 6.44 3.73 15.56; H129 7.68 4.31 17.63; H130 7.56 5.89 18.19"}, "notes_on_the_results": {"doubts": ["One of the potential's lowest adsorbed complexes reacted as DFT relaxed it, by this step or another, so there may be a way with no barrier, or a deeper well before the saddle.", "In the adsorbed complex, from which the barrier counts, the gas is bonded to Ti100 and not to the reacting site. It binds there by 0.86 eV in r²SCAN+rVV10, so much of that value may be its release, and not the reaction's own barrier."]}, "run_times": ["search for the step's paths with the learned potential PET-MAD and D3(BJ) (130 atoms): 5,847 s on 16 vCPUs (Intel Xeon).", "first guesses at the step's saddles with the learned potential PET-MAD and D3(BJ) (130 atoms): 527 s on 16 vCPUs (AMD EPYC).", "searches for saddles and their ends with a learned potential, and not DFT, 3 runs (130 atoms): 8 to 400 s each on one shared H100.", "turning groups about their bonds, with no energies: 2 s on 4 vCPUs (Intel Xeon).", "relaxations with a learned potential, and not DFT, 2 runs (127 to 130 atoms): 28 to 65 s each on one shared H100.", "checks of the proposed structures with the learned potential PET-MAD and D3(BJ), 2 runs (130 atoms): 89 to 395 s each on 8 vCPUs (AMD EPYC, Intel Xeon).", "r²SCAN+rVV10 relaxation in our DFT code, with the learned potential PET-MAD choosing the steps, 11 runs (126 to 130 atoms): 74 to 299 s each on 16 vCPUs (AMD EPYC, Intel Xeon).", "r²SCAN+rVV10 single point in our DFT code, with a search for lower electronic states, 14 runs (126 to 130 atoms): 207 to 862 s each on 16 vCPUs (AMD EPYC, Intel Xeon, Intel Xeon 6975P-C).", "r²SCAN+rVV10 relaxation of a molecule in our DFT code, with the learned potential PET-MAD choosing the steps, 2 runs (3 to 4 atoms): 14 to 55 s each on 8 vCPUs (AMD EPYC, Intel Xeon).", "r²SCAN+rVV10 single point of a molecule in our DFT code, with a search for lower electronic states, 2 runs (3 to 4 atoms): 18 s each on 8 vCPUs (AMD EPYC).", "r²SCAN+rVV10 search for saddles and their ends in our DFT code, with the learned potential PET-MAD choosing the steps (130 atoms): 1,512 s on 16 vCPUs (AMD EPYC).", "search for the lowest product with the learned potential PET-MAD and D3(BJ) (130 atoms): 1,313 s on 16 vCPUs (AMD EPYC).", "rev-vdW-DF2 single point of a molecule in our DFT code, with a search for lower electronic states, 2 runs (3 to 4 atoms): 10 to 19 s each on 8 vCPUs (AMD EPYC).", "RPBE single point of a molecule in our DFT code, with a search for lower electronic states, 2 runs (3 to 4 atoms): 6 to 8 s each on 8 vCPUs (AMD EPYC).", "HSE06-D3(BJ) single point of a molecule in our DFT code, with a search for lower electronic states, 2 runs (3 to 4 atoms): 11 s each on 8 vCPUs (AMD EPYC).", "ωB97M-V single point of a molecule in our DFT code, with a search for lower electronic states, 2 runs (3 to 4 atoms): 31 to 52 s each on 8 vCPUs (AMD EPYC).", "rev-vdW-DF2 single point in our DFT code, with a search for lower electronic states (126 atoms): 97 s on 16 vCPUs (AMD EPYC).", "RPBE single point in our DFT code, with a search for lower electronic states (126 atoms): 88 s on 16 vCPUs (AMD EPYC).", "HSE06-D3(BJ) single point in our DFT code, with a search for lower electronic states (126 atoms): 38 s on one H200.", "ωB97M-V single point in our DFT code, with a search for lower electronic states (126 atoms): 80 s on one H200.", "rev-vdW-DF2 single points on 4 structures in our DFT code, with a search for lower electronic states (130 atoms): 482 s on 16 vCPUs (AMD EPYC).", "RPBE single points on 4 structures in our DFT code, with a search for lower electronic states (130 atoms): 584 s on 16 vCPUs (Intel Xeon).", "HSE06-D3(BJ) single points on 4 structures in our DFT code, with a search for lower electronic states (130 atoms): 140 s on one H100.", "ωB97M-V single points on 4 structures in our DFT code, with a search for lower electronic states (130 atoms): 378 s on one H100.", "r²SCAN+rVV10 force constants by finite differences in our DFT code, 5 runs (126 to 130 atoms): 685 to 2,280 s each on 16 vCPUs (AMD EPYC, Intel Xeon).", "r²SCAN+rVV10 force constants by finite differences in our DFT code, 2 runs (3 to 4 atoms): 44 to 56 s each on 8 vCPUs (AMD EPYC)."]}